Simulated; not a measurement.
{"series": "Binding of NO₃⁻, to give Ru(II) with n × nitrate, at a net charge of +2 − n", "what_changes": "the number of ligands, n", "about": "These values are gathered from the members' own records, and the series may have further members that aren't given here. A pair of members is compared in the methods that have both. The methods disagree on it if two put it in opposite orders, each by more than any stated margin, and it's otherwise too close to tell if one is within that margin. Signs are counted likewise. A percentage is null where the mean size is within the margin. Agreement between methods doesn't show that they're right.", "quantities": [{"quantity": "log₁₀ K of binding, with 12 outer waters", "methods_and_checks": ["Single points in def2-TZVPD and SMD water, with any CCSD(T) in a local approximation (DLPNO) and near its basis limit, on B3LYP-D4's structures and vibrations of the lowest forms that a learned potential proposed, at 25 °C. Any CCSD(T) has ωB97M-V's outer waters. All methods share their arrangements, which scatter by about 6 kJ/mol a solute, so small differences between members may be chance. Against 553 binding constants that were measured, or follow from measured constants, ωB97M-V's values with 12 outer waters were 2.5 powers of ten off on average (50% of their mean size), with a mean error of +1.8. The other methods' average misses were: PBE0-D3(BJ) 3.3, r²SCAN-D4 2.9, CCSD(T) 2.5 (on 131). Between like-charged cases that differ only in the ion or the ligand, the 2741 changes were off by 67% of their measured mean size, and 92% of the 1754 of a power of ten or more had the right sign. Within one oxidation state, the 2708 changes were off by 67% of their measured mean size, and 92% of the 1736 of a power of ten or more had the right sign. The check of ωB97M-V, whose marks were 2 powers of ten, 50% and 85%, was missed."], "members": [{"member": "n = 1", "note": "[Ru(H₂O)₆]²⁺ + NO₃⁻ ⇌ [Ru(NO₃)(H₂O)₅]⁺ + H₂O. Its record lists a doubt.", "ωB97M-V": 2.9, "PBE0-D3(BJ)": 4.9, "r²SCAN-D4": 6.4, "CCSD(T)": 4.1}, {"member": "n = 2", "note": "[Ru(NO₃)(H₂O)₅]⁺ + NO₃⁻ ⇌ [Ru(NO₃)₂(H₂O)₄] + H₂O.", "ωB97M-V": -1.0, "PBE0-D3(BJ)": 0.6, "r²SCAN-D4": 2.2, "CCSD(T)": 0.1}], "agreement": {"margin": 0.5, "all methods": {"on_each_member's_sign": {"agree": 1, "disagree": 1}, "on_each_pair's_order": {"agree": 1, "disagree": 0}}, "PBE0-D3(BJ) against ωB97M-V": {"on_each_member's_sign": {"agree": 1, "disagree": 1}, "on_each_pair's_order": {"agree": 1, "disagree": 0}, "mean_difference": 1.8, "mean_absolute_difference_as_percent_of_the_mean_size": 92.3, "mean_absolute_difference_in_changes_between_members_as_percent_of_their_mean_size": 10.3}, "r²SCAN-D4 against ωB97M-V": {"on_each_member's_sign": {"agree": 1, "disagree": 1}, "on_each_pair's_order": {"agree": 1, "disagree": 0}, "mean_difference": 3.35, "mean_absolute_difference_as_percent_of_the_mean_size": 171.8, "mean_absolute_difference_in_changes_between_members_as_percent_of_their_mean_size": 7.7}, "CCSD(T) against ωB97M-V": {"on_each_member's_sign": {"agree": 1, "disagree": 0, "too_close_to_tell": 1}, "on_each_pair's_order": {"agree": 1, "disagree": 0}, "mean_difference": 1.15, "mean_absolute_difference_as_percent_of_the_mean_size": 59.0, "mean_absolute_difference_in_changes_between_members_as_percent_of_their_mean_size": 2.6}}}, {"quantity": "log₁₀ K of binding, with no outer waters", "methods_and_checks": ["Single points in def2-TZVPD and SMD water, with any CCSD(T) in a local approximation (DLPNO) and near its basis limit, on B3LYP-D4's structures and vibrations of the lowest forms that a learned potential proposed, at 25 °C. Each species' form was chosen by ωB97M-V, allowing for outer waters, and so needn't be its lowest without them, or in another method. Against 553 binding constants that were measured, or follow from measured constants, ωB97M-V's values with no outer waters were 9.3 powers of ten off on average (185% of their mean size), with a mean error of +9.3. The other methods' average misses were: PBE0-D3(BJ) 10.0, r²SCAN-D4 10.1, LC-ωPBE-D3(BJ) 10.4, CCSD(T) 9.1 (on 188). Between like-charged cases that differ only in the ion or the ligand, the 2741 changes were off by 121% of their measured mean size, and 93% of the 1754 of a power of ten or more had the right sign. Within one oxidation state, the 2708 changes were off by 120% of their measured mean size, and 93% of the 1736 of a power of ten or more had the right sign. The check of ωB97M-V, whose marks were 2 powers of ten, 50% and 85%, was missed."], "members": [{"member": "n = 1", "note": "[Ru(H₂O)₆]²⁺ + NO₃⁻ ⇌ [Ru(NO₃)(H₂O)₅]⁺ + H₂O. Its record lists a doubt.", "ωB97M-V": 4.3, "PBE0-D3(BJ)": 4.9, "r²SCAN-D4": 7.2, "LC-ωPBE-D3(BJ)": 3.7, "CCSD(T)": 5.5}, {"member": "n = 2", "note": "[Ru(NO₃)(H₂O)₅]⁺ + NO₃⁻ ⇌ [Ru(NO₃)₂(H₂O)₄] + H₂O.", "ωB97M-V": 1.2, "PBE0-D3(BJ)": 2.6, "r²SCAN-D4": 5.1, "LC-ωPBE-D3(BJ)": 0.8, "CCSD(T)": 2.3}], "agreement": {"margin": 0.5, "all methods": {"on_each_member's_sign": {"agree": 2, "disagree": 0}, "on_each_pair's_order": {"agree": 1, "disagree": 0}}, "PBE0-D3(BJ) against ωB97M-V": {"on_each_member's_sign": {"agree": 2, "disagree": 0}, "on_each_pair's_order": {"agree": 1, "disagree": 0}, "mean_difference": 1.0, "mean_absolute_difference_as_percent_of_the_mean_size": 36.4, "mean_absolute_difference_in_changes_between_members_as_percent_of_their_mean_size": 25.8}, "r²SCAN-D4 against ωB97M-V": {"on_each_member's_sign": {"agree": 2, "disagree": 0}, "on_each_pair's_order": {"agree": 1, "disagree": 0}, "mean_difference": 3.4, "mean_absolute_difference_as_percent_of_the_mean_size": 123.6, "mean_absolute_difference_in_changes_between_members_as_percent_of_their_mean_size": 32.3}, "LC-ωPBE-D3(BJ) against ωB97M-V": {"on_each_member's_sign": {"agree": 2, "disagree": 0}, "on_each_pair's_order": {"agree": 1, "disagree": 0}, "mean_difference": -0.5, "mean_absolute_difference_as_percent_of_the_mean_size": 18.2, "mean_absolute_difference_in_changes_between_members_as_percent_of_their_mean_size": 6.5}, "CCSD(T) against ωB97M-V": {"on_each_member's_sign": {"agree": 2, "disagree": 0}, "on_each_pair's_order": {"agree": 1, "disagree": 0}, "mean_difference": 1.15, "mean_absolute_difference_as_percent_of_the_mean_size": 41.8, "mean_absolute_difference_in_changes_between_members_as_percent_of_their_mean_size": 3.2}}}, {"quantity": "the product's shortest bond from the centre to that ligand, in Å", "methods_and_checks": ["B3LYP-D4 in C-PCM water, with no outer waters. Each species' form was chosen by ωB97M-V, allowing for outer waters, and so needn't be its lowest without them, or in another method."], "members": [{"member": "n = 1", "note": "In [Ru(NO₃)(H₂O)₅]⁺.", "B3LYP-D4": 2.075}, {"member": "n = 2", "note": "In [Ru(NO₃)₂(H₂O)₄].", "B3LYP-D4": 2.07}]}]}